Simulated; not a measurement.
{"material": "amorphous Si₆₀Ba₂₉Zr₁₁ oxynitride with 19% N", "family": "silicate glasses and oxynitrides", "design": {"base": "Si", "second": "Ba", "second_percent": 29, "third": "Zr", "third_percent": 11, "fourth": null, "fourth_percent": 0, "nitrogen": 19}, "nominal_atomic_percent": {"Ba": 11.32, "N": 11.58, "O": 49.38, "Si": 23.42, "Zr": 4.29}, "method": "One cell of this glass, which learned potentials quenched from the melt and DFT then relaxed. One cell's values scatter about the glass's. Springs kept the hot anions from pairing. So fast a quench leaves more disorder than a real glass has, and the composition may really crystallise or unmix. VASP then calculated the cells in r²SCAN+rVV10 at one k-point, without spin. A cell counts as relaxed if no force is over 0.15 eV/Å. A learned potential proposes how the ions follow a strain or a field, and directions in which it slides are pinned. That can leave one cell's modulus a fifth too high. The moduli are Voigt's averages, an upper bound. Neighbours are counted within 1.32 times the cation's usual distance to its three nearest anions, and their means are over the cations. The mean bond length averages each kind of bond's median. The formation energy is from the elements' crystals and molecules, whose runs had their own cutoff and k-meshes, with no correction. The electrons' responses are plain r²SCAN's. The spectrum is of independent electrons on a finer mesh, with the empty bands raised by HSE06's shift. Tauc's line is fitted where α is 30,000 to 200,000 per cm, and no gap is given where it ends well below the cells' lowest transitions. The index is at 633 nm, from ε∞ in a finite field, with that spectrum's dispersion.", "check_against_measurements": {"summary": "Against measurements on dense films and bulk glasses of oxides and oxynitrides, this method's mean error, and its root-mean-square error in a change, were: density 1% low and 5% (45 cases); Young's modulus 18% low and 21% (29 cases); index 1% high and 3% (34 cases); dielectric constant κ 3% low and 37% (76 cases); Tauc gap 13% low and 23% (31 cases, and 1 with no value). Over amorphous materials of all sorts, they were 1% high and 2% for 50 bond lengths, and 1% high and 13% for 53 coordination numbers. No formation energy or thermal conductivity was compared.", "properties": {"density": {"bar": "met", "least_change_taken_as_resolved": "12%"}, "Young's modulus": {"bar": "missed, with an error in a change of 21% (23% among films), against a bar of 11% and 64% for predicting no change", "least_change_taken_as_resolved": "26%"}, "refractive index": {"bar": "missed, with an error in a change of 4.1% among films, against a bar of 3.5% and 19% for predicting no change", "least_change_taken_as_resolved": "7%"}, "dielectric constant κ": {"bar": "missed, with an error in a change of 37% (45% among films), against a bar of 15% and 90% for predicting no change", "least_change_taken_as_resolved": "57%"}, "Tauc gap": {"bar": "missed, with an error in a change of 23%, against a bar of 9% and 39% for predicting no change", "least_change_taken_as_resolved": "26%"}, "mean bond length": {"bar": "missed, with an error in a change of 2.7% among films, against a bar of 2% and 22% for predicting no change", "least_change_taken_as_resolved": "4%"}, "mean coordination number": {"bar": "missed, with an error in a change of 13% (15% among films), against a bar of 10% and 69% for predicting no change", "least_change_taken_as_resolved": "17%"}}}, "atoms_in_the_cell": {"Ba": 11, "N": 10, "O": 48, "Si": 22, "Zr": 4}, "density_g_per_cm3": 3.924, "youngs_modulus_gpa": 64.294, "mean_coordination": 5.108, "mean_bond_length_angstrom": 2.192, "formation_energy_ev_per_atom": -2.831, "bulk_modulus_gpa": 50.551, "shear_modulus_gpa": 24.958, "failures": [], "structure_from_the_learned_potential": {"cubic_cell_side_angstrom": 11.341, "positions_angstrom": {"Ba": [[4.195, 9.396, 7.566], [7.078, 7.325, 9.017], [10.43, 1.474, 8.288], [2.141, 5.872, 4.67], [0.064, 9.26, 5.934], [4.359, 7.125, 0.715], [5.929, 5.71, 5.465], [2.975, 2.396, 6.392], [2.282, 4.026, 10.762], [8.659, 2.337, 2.437], [7.519, 9.483, 3.397]], "N": [[0.794, 9.048, 3.047], [10.578, 10.051, 10.424], [0.577, 2.485, 4.861], [8.955, 0.756, 0.218], [4.794, 4.288, 0.951], [9.665, 9.812, 1.744], [6.529, 0.454, 9.98], [0.181, 8.286, 8.447], [4.623, 11.131, 3.37], [8.699, 5.082, 8.577]], "O": [[5.448, 9.143, 10.079], [2.199, 6.648, 7.948], [9.432, 4.343, 11.09], [4.363, 4.68, 3.707], [5.492, 2.412, 2.827], [3.044, 8.541, 5.205], [8.173, 6.384, 1.027], [3.455, 0.484, 0.937], [7.605, 3.78, 6.355], [8.874, 5.974, 6.05], [3.885, 5.609, 9.628], [0.517, 5.965, 10.07], [11.068, 6.609, 1.738], [1.184, 0.019, 7.723], [1.907, 0.055, 4.58], [6.88, 4.654, 2.764], [6.887, 2.483, 0.406], [10.968, 0.24, 3.394], [7.125, 0.784, 4.056], [10.261, 3.781, 6.713], [2.054, 10.221, 10.222], [11.067, 6.814, 4.839], [10.035, 4.424, 4.187], [0.844, 10.843, 1.13], [4.125, 0.597, 8.591], [6.231, 7.228, 2.672], [1.596, 1.638, 2.453], [6.8, 4.603, 10.362], [9.192, 2.077, 5.077], [5.252, 1.689, 5.35], [9.075, 9.406, 8.194], [9.492, 7.617, 10.118], [7.883, 9.669, 10.991], [6.696, 9.311, 7.033], [3.677, 4.8, 6.871], [8.204, 0.267, 7.056], [6.137, 2.018, 7.75], [1.741, 2.562, 8.682], [3.594, 9.376, 1.852], [8.291, 2.521, 9.584], [2.282, 6.877, 2.313], [4.884, 6.953, 7.573], [1.446, 1.574, 11.075], [1.037, 8.325, 0.4], [5.845, 10.565, 0.967], [8.572, 6.562, 3.601], [4.924, 2.674, 10.036], [8.921, 9.558, 5.546]], "Si": [[8.153, 9.963, 6.898], [0.805, 9.785, 11.079], [0.95, 7.686, 1.956], [3.747, 5.897, 8.06], [8.328, 4.155, 9.877], [4.434, 10.765, 1.73], [5.769, 3.575, 11.147], [11.085, 10.24, 2.441], [9.726, 6.008, 4.626], [0.935, 6.935, 8.892], [5.261, 4.027, 2.548], [8.846, 4.641, 7.017], [7.437, 6.203, 2.447], [1.882, 0.856, 1.073], [7.722, 1.456, 10.735], [10.412, 3.13, 5.182], [5.452, 1.434, 9.051], [0.914, 1.171, 3.906], [9.252, 10.449, 0.233], [5.527, 1.135, 3.849], [10.167, 8.839, 9.264], [6.362, 10.26, 10.752]], "Zr": [[2.817, 9.732, 3.762], [2.191, 0.712, 9.201], [7.262, 1.764, 6.061], [9.978, 6.243, 0.125]]}}, "structure_relaxed_by_dft": {"cubic_cell_side_angstrom": 11.291, "positions_angstrom": {"Ba": [[4.135, 9.349, 7.562], [7.054, 7.316, 8.985], [10.362, 1.463, 8.224], [2.147, 5.807, 4.683], [0.065, 9.249, 5.915], [4.329, 7.101, 0.676], [5.92, 5.75, 5.432], [3.003, 2.392, 6.352], [2.259, 4.005, 10.741], [8.627, 2.349, 2.434], [7.488, 9.452, 3.341]], "N": [[0.776, 8.996, 3.061], [10.557, 10.031, 10.361], [0.598, 2.481, 4.863], [8.919, 0.766, 0.21], [4.76, 4.286, 0.959], [9.629, 9.76, 1.714], [6.487, 0.459, 9.921], [0.21, 8.242, 8.41], [4.607, 11.065, 3.353], [8.704, 5.104, 8.572]], "O": [[5.401, 9.103, 10.038], [2.18, 6.543, 7.893], [9.369, 4.313, 11.084], [4.352, 4.625, 3.735], [5.477, 2.385, 2.794], [3.056, 8.459, 5.19], [8.108, 6.389, 0.995], [3.448, 0.5, 0.922], [7.584, 3.788, 6.349], [8.837, 5.983, 6.027], [3.876, 5.582, 9.606], [0.497, 5.909, 10.028], [11.013, 6.538, 1.764], [1.147, 11.274, 7.687], [1.914, 0.032, 4.557], [6.857, 4.625, 2.749], [6.85, 2.489, 0.394], [10.915, 0.242, 3.388], [7.116, 0.776, 4.026], [10.243, 3.806, 6.696], [2.086, 10.151, 10.186], [11.036, 6.801, 4.819], [9.988, 4.412, 4.167], [0.857, 10.78, 1.139], [4.082, 0.596, 8.536], [6.164, 7.185, 2.68], [1.592, 1.643, 2.448], [6.749, 4.602, 10.294], [9.172, 2.06, 5.097], [5.233, 1.664, 5.325], [9.067, 9.368, 8.124], [9.458, 7.603, 10.074], [7.856, 9.633, 10.908], [6.658, 9.246, 7.007], [3.72, 4.755, 6.844], [8.145, 0.259, 7.032], [6.087, 2.045, 7.715], [1.712, 2.557, 8.631], [3.567, 9.332, 1.813], [8.245, 2.524, 9.518], [2.287, 6.852, 2.335], [4.865, 6.934, 7.556], [1.399, 1.557, 11.024], [1.004, 8.262, 0.415], [5.838, 10.518, 0.966], [8.531, 6.546, 3.572], [4.862, 2.67, 9.995], [8.872, 9.515, 5.489]], "Si": [[8.11, 9.909, 6.85], [0.82, 9.726, 11.031], [0.933, 7.633, 1.98], [3.749, 5.852, 8.032], [8.287, 4.15, 9.842], [4.417, 10.718, 1.713], [5.722, 3.578, 11.094], [11.032, 10.188, 2.44], [9.688, 6.003, 4.599], [0.913, 6.855, 8.825], [5.237, 4.002, 2.547], [8.822, 4.657, 7.007], [7.391, 6.182, 2.424], [1.87, 0.853, 1.07], [7.684, 1.461, 10.676], [10.382, 3.13, 5.173], [5.404, 1.439, 9.008], [0.916, 1.164, 3.903], [9.224, 10.41, 0.213], [5.515, 1.115, 3.822], [10.144, 8.81, 9.213], [6.333, 10.222, 10.695]], "Zr": [[2.81, 9.647, 3.738], [2.152, 0.71, 9.158], [7.229, 1.77, 6.042], [9.945, 6.22, 0.12]]}}, "run_times": ["melt and quench on the learned potential PET-MAD-S 1.6 (with VASP's single points, to correct its pressure), 6 runs (95 to 103 atoms): 4,724 to 6,907 s each on 4 vCPUs (AMD EPYC, Intel Xeon).", "r²SCAN+rVV10 relaxation in VASP, 6 runs (95 to 103 atoms): 410 to 2,878 s each on 16 vCPUs (AMD EPYC, Intel Xeon).", "r²SCAN response to a field in VASP, 4 runs (102 to 103 atoms): 1,005 to 2,464 s each on 16 vCPUs (AMD EPYC, Intel Xeon).", "r²SCAN+rVV10 force constants in VASP, 4 runs (102 to 103 atoms): 702 to 924 s each on 16 vCPUs (AMD EPYC, Intel Xeon).", "r²SCAN+rVV10 elastic constants in VASP, 6 runs (95 to 103 atoms): 782 to 2,237 s each on 16 vCPUs (AMD EPYC, Intel Xeon).", "HSE06 levels in VASP, 4 runs (102 to 103 atoms): 193 to 330 s each on 16 vCPUs (AMD EPYC, Intel Xeon).", "r²SCAN optical spectrum in VASP, 4 runs (102 to 103 atoms): 527 to 1,140 s each on 16 vCPUs (AMD EPYC, Intel Xeon).", "r²SCAN response to a field in VASP (again, by damped steps, as the Born charges had missed their sum rule) (103 atoms): 3,189 s on 16 vCPUs (AMD EPYC)."]}